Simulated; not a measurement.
{"formula": "Mg3ZnS4", "space_group": "P-43m", "property": "Seebeck coefficient against doping and temperature", "of": {"carriers": "electrons"}, "method": {"name": "Boltzmann equation at a constant relaxation time, on HSE06's bands with spin–orbit coupling, as our own script fitted them to its levels and r²SCAN's", "program": "The DFT code and BoltzTraP2 26.3.1"}, "notes": ["BoltzTraP2 interpolated the bands from 89 k-points that symmetry leaves distinct, and misses further points near the edges by about 2 meV.", "Each mass is that of one parabolic band with as many electrons and the same conductivity or Seebeck coefficient.", "While one sign of carrier conducts, the coefficient depends on how the relaxation time changes with energy, and not on its length. The second set of values has scattering in proportion to the density of states, which in doped crystals missed measurements by more, nearly always falling short, and sometimes had the wrong sign.", "Doping only moves the Fermi level in the static crystal's bands, which is crude at 10²¹ per cm³. Phonon drag and polarons are left out, and whether the crystal can be so doped or so heated isn't calculated.", "The remaining notes are on the crystal's structure and ground state.", "The gap in r²SCAN is typically 20 to 30% too narrow, by our tests."], "caution": "Some of these results are doubtful; see the notes after them.", "values": {"net_doping_per_cm3": [1e+18, 1e+19, 1e+20, 1e+21], "seebeck_coefficient_microvolt_per_K": {"300 K": [-318, -139, -37, null], "600 K": [-408, -218, -73, null], "900 K": [-464, -270, -109, null]}, "seebeck_coefficient_with_scattering_by_density_of_states_microvolt_per_K": {"300 K": [-269, -101, -18, null], "600 K": [-357, -170, -38, null], "900 K": [-408, -215, -58, null]}, "conductivity_over_relaxation_time_1e18_per_ohm_m_s": {"300 K": [0.11, 1.1, 9.1, null], "600 K": [0.1, 1.0, 8.9, null], "900 K": [0.098, 0.97, 8.7, null]}, "fermi_level_above_the_conduction_band_bottom_eV": {"300 K": [-0.03, 0.06, 0.28, null], "600 K": [-0.12, 0.02, 0.27, null], "900 K": [-0.22, -0.03, 0.25, null]}, "conductivity_mass_in_electron_masses": {"300 K": [0.26, 0.27, 0.31, null], "600 K": [0.27, 0.28, 0.31, null], "900 K": [0.29, 0.29, 0.33, null]}, "seebeck_mass_in_electron_masses": {"300 K": [0.25, 0.26, 0.27, null], "600 K": [0.26, 0.26, 0.27, null], "900 K": [0.26, 0.27, 0.29, null]}, "highest_power_factor_over_relaxation_time_1e10_W_per_m_K2_s": {"300 K": 2.1, "600 K": 5.6, "900 K": 13}, "doping_at_that_power_factor_per_cm3": {"300 K": 1e+19, "600 K": 3e+19, "900 K": 3e+20}, "seebeck_coefficient_at_that_power_factor_microvolt_per_K": {"300 K": -137, "600 K": -135, "900 K": -78}, "with_a_coefficient_of_at_least_100_microvolt_per_K": {"highest_power_factor_over_relaxation_time_1e10_W_per_m_K2_s": {"900 K": 10}, "doping_at_that_power_factor_per_cm3": {"900 K": 7e+19}, "seebeck_coefficient_at_that_power_factor_microvolt_per_K": {"900 K": -128}}, "gap_of_these_bands_eV": 4.07}, "structure": {"cell": {"a": 5.594}, "sites": [["Mg", "3c", 0, 0.5, 0.5], ["Zn", "1a", 0, 0, 0], ["S", "4e", 0.2437, 0.2437, 0.2437]], "relaxed_in": "r²SCAN", "starting_structure": "a calculated one from the Alexandria database"}, "ground_state": {"method": "r²SCAN", "program": "dft", "energy_above_hull_meV_per_atom": 35, "magnetic_order": "none"}, "notes_on_the_results": {"notes": ["The bands are r²SCAN's, corrected by a fit to HSE06's own levels at 53 k-points. Near the edges the fit misses a point that is left out of it by about 1 meV, on average.", "The bands have a gap of 4.07 eV, against a gap of 3.55 eV in r²SCAN with spin–orbit coupling.", "Within 0.3 eV of their bottom, the conduction bands have minima at Γ (one valley).", "A null Seebeck coefficient at one doping is where the Fermi level would lie over 0.5 eV beyond the gap, which wasn't calculated.", "The highest power factor is sought among the dopings of 10¹⁷ to 10²¹ per cm³ that give the coefficient the carriers' own sign, and leave the Fermi level within 0.5 eV of the gap. At 900 K it is still rising at one of those limits. At 900 K its coefficient is under 100 μV/K in size, so the carriers' own conduction of heat would leave a poor thermoelectric."], "on_the_method": {"known_error": "In our only tests with gaps over 1 eV in r²SCAN, on three oxides and TiCoSb, whose gaps reach 2.2 eV, it fell short of all 14 measured coefficients, typically by a third."}}, "run_times": {"this_property": ["r²SCAN+SOC single point with band energies, 3 runs (8 atoms, 54 k-points): from 13 s (bands at 6 k-points) to 20 s (bands at 19 k-points) on 4 vCPUs (AMD EPYC), summing to 47 s.", "r²SCAN+SOC single point with band energies, 2 runs (8 atoms, 54 k-points): 13 s (bands at 33 k-points) and 15 s (bands at 59 k-points) on 16 vCPUs (AMD EPYC).", "Gaussian-process model of a hybrid's correction to the bands, 3 runs: 1 to 2 s each on 4 vCPUs (AMD EPYC), summing to 5 s.", "HSE06+SOC single point with band energies, 2 runs (8 atoms, 32 k-points, light settings): 2.2 min (bands at 20 k-points) and 3.5 min (bands at 27 k-points) on 16 vCPUs (AMD EPYC).", "BoltzTraP2, band interpolation and Boltzmann transport (8 atoms, 24 bands, 89 irreducible k-points): 7 s on 4 vCPUs (AMD EPYC).", "BoltzTraP2, band interpolation and search for valleys (8 atoms, 24 bands, 89 irreducible k-points): 3 s on 4 vCPUs (AMD EPYC).", "Together these used 1.7 vCPU-hours."]}}